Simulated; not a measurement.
{"formula": "LiBeAs", "space_group": "P4/nmm", "property": "surface energy and band edges", "of": {"face": "(1 0 0)", "termination": "LiBeAs, with LiBeAs at 1.87 Å beneath it as cut"}, "method": {"name": "r²SCAN on a slab, with HSE06 for the band edges that are marked so", "program": "dft", "known_error": "In our tests on ten faces, ionisation energies were on average 0.4 eV off in HSE06 and 0.8 in r²SCAN, and up to 1.1 and 1.7 too low (MgO), and seven faces' affinities 0.3 and 0.4 eV off on average, and up to 0.9 and 1.2; the surface energy is untested."}, "notes": ["The cut breaks 17.3 Li–As (2.76 Å) and 8.6 Be–As (2.32 Å) bonds per nm², for the two new faces together.", "The slab is bare and stoichiometric. A learned potential (PET-OMat) chose its cut and starting positions, from which r²SCAN relaxed it, with its middle held. A reconstruction may have been missed.", "The remaining notes are on the crystal's structure and ground state.", "The gap in r²SCAN is typically 20 to 30% too narrow, by our tests."], "caution": "The crystal's structure or ground state is in some doubt; see the notes after the results.", "structure": {"origin_choice": 2, "cell": {"a": 3.738, "c": 6.193}, "sites": [["Li", "2c", 0.25, 0.25, 0.3494], ["Be", "2a", 0.75, 0.25, 0], ["As", "2c", 0.25, 0.25, 0.7776]], "relaxed_in": "r²SCAN", "starting_structure": "a measured one from the Crystallography Open Database", "slab": {"atoms": 36, "thickness_A": 22.4, "surface_cell": {"a": 3.74, "b": 6.19, "gamma": 90.0}}}, "values": {"surface_energy_J_per_m2": 0.64, "ionisation_energy_eV": 4.44, "electron_affinity_eV": 3.02, "ionisation_energy_hse06_eV": 4.6, "electron_affinity_hse06_eV": 3.02, "gap_at_face_eV": 1.42, "tensile_surface_stress_averaged_over_directions_N_per_m": 0.3, "outer_atoms_move_out_from_slab_middle_A": {"Li": -0.14, "Be": -0.28, "As": 0.06}}, "ground_state": {"method": "r²SCAN", "program": "dft", "energy_above_hull_meV_per_atom": 0, "magnetic_order": "none"}, "notes_on_the_results": {"notes": ["Another cut of this face gives 0.69 J/m².", "The remaining notes are on the crystal's structure and ground state.", "Learned potentials relaxed some other structures of this formula and put them higher, and DFT didn't calculate them, so one may still be lower."]}, "run_times": {"this_property": ["The learned potential PET-OMat, first guess at the structure, which DFT may not use (6 atoms): 11 s on 4 vCPUs (AMD EPYC).", "The learned potential PET-OMat, screening and relaxations of candidate slabs, 3 runs (at most 128 atoms): from 48 s (1 face) to 2.6 min (12 faces) on 16 vCPUs (AMD EPYC), summing to 4.2 min.", "r²SCAN relaxation in a fixed cell (18 atoms, 25 k-points, cell with vacuum, 3 steps): 11 s on 4 vCPUs (Intel Xeon Platinum 8488C).", "r²SCAN single point, 2 runs: 7 s (18 atoms, 36 k-points, cell with vacuum) and 9 s (6 atoms, 144 k-points) on 4 vCPUs (AMD EPYC).", "r²SCAN relaxation in a fixed cell, 7 runs (cell with vacuum): from 5 s (24 atoms, 25 k-points, 2 steps) to 54 s (72 atoms, 12 k-points, 5 steps) on 16 vCPUs (AMD EPYC), summing to 2.0 min.", "r²SCAN single point, 10 runs: from 5 s (6 atoms, 144 k-points) to 49 s (48 atoms, 10 k-points, cell with vacuum) on 4 vCPUs (Intel Xeon), summing to 2.8 min.", "r²SCAN single point, 4 runs (cell with vacuum): from 10 s (36 atoms, 24 k-points) to 32 s (72 atoms, 24 k-points) on 16 vCPUs, summing to 71 s.", "r²SCAN single point with band energies, 4 runs (cell with vacuum): from 8 s (24 atoms, 36 k-points, bands at 23 k-points) to 1.9 min (72 atoms, 24 k-points, bands at 21 k-points) on 16 vCPUs, summing to 2.9 min.", "r²SCAN single point with band energies, 2 runs (6 atoms, bands at 1 k-point): 4 s (72 k-points) and 5 s (245 k-points) on 4 vCPUs (Intel Xeon).", "HSE06 single point with band energies (6 atoms, 245 k-points, bands at 3 k-points): 8 s on 16 vCPUs (AMD EPYC).", "HSE06 single point, 4 runs (cell with vacuum): from 14 s (18 atoms, 16 k-points) to 2.0 min (48 atoms, 10 k-points) on 16 vCPUs, summing to 3.2 min.", "Together these used 3.9 vCPU-hours.", "These runs were for 4 cuts of its faces together."]}}